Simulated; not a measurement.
{"step": "H in the O vacancy → the vacancy + H on a nearby anion, in a cell of charge +1", "site": "a vacancy of O", "place": "3.1 Å into the amorphous Al₂O₃ from interface 1, β-Ga₂O₃(-201) under amorphous Al₂O₃", "stack": "amorphous Al₂O₃ on β-Ga₂O₃(-201)", "series": ["the reactions of one O vacancy (at O211, a vacancy of O) in a stack of amorphous Al₂O₃ on β-Ga₂O₃(-201), by the reagent", "the step H in the O vacancy → the vacancy + H on a nearby anion, in a cell of charge +1, at the O vacancy of amorphous Al₂O₃ in a stack of amorphous Al₂O₃ on β-Ga₂O₃(-201), by its depth at interface 1, β-Ga₂O₃(-201) under amorphous Al₂O₃"], "model": "The clean cell has 270 atoms and is 10.6 × 10.6 Å in the plane. It repeats 14 Å of β-Ga₂O₃ and 11 Å of amorphous Al₂O₃, with no vacuum. The periodic stack has 14 Å of β-Ga₂O₃(-201), at its own lattice, and 11 Å of amorphous Al₂O₃, with two abrupt interfaces and no hydrogen. The glass was melted and quenched between the crystal's faces, with springs to keep the crystal whole, on the learned potential NEP89, and then annealed on the learned potential PET-MAD, while a restraint kept the layers from polarising along the normal. This one was chosen from 8 that r²SCAN relaxed, by their energies, gaps, built-in fields and odd coordinations. r²SCAN aged it by keeping whichever of 350 local disturbances lowered it, and relaxed its atoms and its period. It keeps a mean in-plane tension of 4 GPa, the interfaces' own included. It is one model of many possible local structures. The Al₂O₃ has partly ordered, following the crystal, with its O in five planes, so it is no true glass, though its band edges are taken as the glass's.", "method": "Plane-wave PAW DFT in our DFT code, with waves that fade out about a cutoff of 510 eV and end at 561, the one k-point (¼, ¼, ¼) and 0.01 eV of Gaussian smearing. A model of springs sketched routes for this step, with its possible partners and the sides from which they meet. A learned potential followed those, and proposed 4 routes. The meta-GGA r²SCAN took a single point at each one's top, and relaxed the ends of each, with all atoms free in a fixed lattice. It ran a climbing-image nudged elastic band of five inner images on 1 of them. The screened hybrid HSE06 then relaxed that route's ends and band again. The values in the double range-separated hybrid HISS are single points on HSE06's structures. A charge's periodic images are removed by this study's own solution of Komsa and Pasquarello's model for layered dielectrics. A band edge is the bulk's in the same functional, lined up by the potential in its layer. Every functional's start, top and end were solved with a search for lower electronic states. This is one step at one site of one model, and another mechanism can be lower. The energies have no vibrations, tunnelling or temperature.", "known_errors": "Against 10 measured activation energies of H₂'s reaction with dangling bonds and of the H's loss, with zero-point terms, HSE06 was 0.35 eV off on average (16% of their size). That missed our marks, but beat predicting no change between like cases. The others' mean misses were: HISS 0.36 eV (17%), r²SCAN 0.39 eV (18%). At the Si and Ge of a channel, its barriers counted from H₂ in the gas were on average 0.33 eV too low (21%), and its energies to free an H atom 0.48 eV too high (18%). Some of the measured barriers count from H₂ dissolved in the oxide, which could move that first error by 0.1 eV (6%) either way. Those are all in Si, SiGe, SiC or SiO₂, and no other material's, passivant's or step's energy was checked. In 162 cases drawn at random, a wider search from another seed found a top over 0.1 eV lower in r²SCAN for 11, by up to 1.05 eV (65% of its barrier). In 124 cases, VASP's r²SCAN barrier on the same structures differed by 0.01 eV on average (0.9%).", "notes": ["In r²SCAN another route's start, with the reactants placed otherwise, lies 0.08 eV under this one's, so the barrier from there is that much higher."], "conventions": "The reaction energy is the end's less the start's. Each is this route's own local minimum, with the reactants or the products side by side, and their lowest form can lie well under it. Atoms keep their numbers in the clean stack, but for added ones and the site's own H, which follow those, and z runs across the layers. Each near atom is given in one periodic image, so a bond may cross the cell's edge. An IAO charge is an atom's charge in our DFT code's intrinsic atomic orbitals. This thin cell's gap is wider than the bulk's, so it can hold a carrier on atoms that it would leave in a thick layer.", "bonds_in_HSE06": {"broken": ["Al162–H271", "Al179–O261"], "formed": ["O261–H271"]}, "barrier_eV": {"HSE06": 2.83, "HISS": 3.0, "r²SCAN": 3.02}, "reverse_barrier_eV": {"HSE06": 0.18, "HISS": 0.17, "r²SCAN": 0.17}, "reaction_energy_eV": {"HSE06": 2.64, "HISS": 2.83, "r²SCAN": 2.85}, "agreement_of_the_functionals": {"spread_of_the_barrier": "0.19 eV, or 7% of HSE06's barrier", "all_give_the_reaction_energy_one_sign": true}, "paths": {"HSE06": {"distance_along_it_angstrom": [0.0, 0.55, 1.2, 1.85, 2.31, 2.83, 3.25], "uncorrected_energy_eV": [0.0, 0.17, 1.43, 2.82, 2.79, 2.67, 2.63], "lengths_angstrom": {"Al152–H271": [2.46, 2.51, 2.26, 2.08, 2.14, 2.28, 2.33], "Al162–H271": [1.75, 1.86, 2.18, 2.54, 2.91, 3.33, 3.51], "Al179–O261": [2.1, 2.33, 2.59, 2.71, 2.7, 2.72, 2.72], "O261–H271": [2.76, 2.55, 1.84, 1.08, 1.0, 0.98, 0.98]}}, "r²SCAN": {"distance_along_it_angstrom": [0.0, 0.45, 0.99, 1.52, 2.01, 2.58, 3.09], "uncorrected_energy_eV": [0.0, 0.11, 0.92, 2.58, 3.01, 2.91, 2.83], "lengths_angstrom": {"Al152–H271": [2.47, 2.48, 2.29, 2.11, 2.09, 2.25, 2.35], "Al162–H271": [1.76, 1.86, 2.14, 2.41, 2.78, 3.24, 3.54], "Al179–O261": [2.09, 2.26, 2.49, 2.61, 2.67, 2.7, 2.72], "O261–H271": [2.78, 2.62, 2.09, 1.46, 1.04, 0.99, 0.99]}}}, "hydrogen's_vibrations_in_r²SCAN": {"moving_atoms_with_all_others_held": ["H271"], "harmonic_modes_per_cm": {"start": [756, 954, 1415], "top": [488, 1280, 2366], "end": [883, 1221, 3144]}, "note": "The top's unstable mode needs atoms that are held here, so it isn't among these, and the top's zero-point term keeps a mode too many.", "zero_point_energy_to_add_eV": {"barrier": {"H": 0.063, "D": 0.044}, "reverse_barrier": {"H": -0.069, "D": -0.049}, "reaction_energy": {"H": 0.132, "D": 0.093}}}, "rates": {"about": "Estimates as (kT/h) exp(−barrier/kT), with any zero-point term above, and with no entropy or tunnelling. They are for atoms that already lie as at that end, so the supply of a reactant isn't in them. A barrier under 0.15 eV has none, nor has a path with no top between its ends, or an end that is held or that lies over a dip. The isotope ratio is from the harmonic partition functions of the modes above. An error of 0.1 eV is a factor of 18 at 125 °C, and of 6 at 400 °C.", "forward at 125 °C": {"log10_per_second": {"HSE06": -23.7, "HISS": -25.9, "r²SCAN": -26.1}, "spread_in_decades": 2.4, "rate_over_that_with_D_for_every_moving_H": 0.6}, "forward at 400 °C": {"log10_per_second": {"HSE06": -8.5, "HISS": -9.8, "r²SCAN": -9.9}, "spread_in_decades": 1.4, "rate_over_that_with_D_for_every_moving_H": 0.8}}, "electrons_in_HSE06": {"gap of β-Ga₂O₃, eV": 4.19, "start": {"iao_charges": {"H271": -0.28, "Al162": 1.25, "Al181": 1.26, "Al152": 1.28, "O261": -0.87}}, "top": {"iao_charges": {"H271": 0.27, "Al162": 0.99, "Al181": 1.0, "Al152": 1.29, "O261": -0.81}, "localised orbitals over the valence edge of β-Ga₂O₃": [{"eV": 2.95, "spin": "both", "filling": 1.0, "largest_shares": {"H271": 0.24, "Al162": 0.2, "Al181": 0.13, "O261": 0.09}}]}, "end": {"iao_charges": {"H271": 0.38, "Al162": 0.93, "Al181": 1.08, "Al152": 1.14, "O261": -0.76}, "localised orbitals over the valence edge of β-Ga₂O₃": [{"eV": 3.0, "spin": "both", "filling": 1.0, "largest_shares": {"Al162": 0.29, "Al181": 0.14, "Al152": 0.11, "O253": 0.06}}]}}, "ends_in_HSE06": {"start": [{"atom": "H271", "bonds_angstrom": {"Al162": 1.751}}, {"atom": "Al162", "bonds_angstrom": {"H271": 1.751, "O230": 1.863, "O262": 1.897, "O270": 1.909, "O231": 1.913}}, {"atom": "Al181", "bonds_angstrom": {"O240": 1.857, "O250": 1.888, "O210": 1.909, "O253": 1.911, "O233": 2.1}}, {"atom": "Al152", "bonds_angstrom": {"O261": 1.792, "O255": 1.822, "O266": 1.855, "O217": 1.902, "O233": 2.125}}, {"atom": "O261", "bonds_angstrom": {"Al152": 1.792, "Al175": 1.825, "Al179": 2.098}, "bond_angles_degrees": [101.7, 107.2, 136.9]}], "end": [{"atom": "H271", "bonds_angstrom": {"O261": 0.985}}, {"atom": "Al162", "bonds_angstrom": {"O230": 1.923, "O262": 1.945, "O270": 1.972, "O231": 1.989}, "bond_angles_degrees": [76.1, 80.4, 85.8, 99.5, 140.5, 150.6]}, {"atom": "Al181", "bonds_angstrom": {"O250": 1.892, "O253": 1.918, "O240": 1.925, "O210": 1.961, "O233": 2.202}}, {"atom": "Al152", "bonds_angstrom": {"O255": 1.809, "O261": 1.837, "O217": 1.91, "O266": 1.975, "O233": 2.14}}, {"atom": "O261", "bonds_angstrom": {"H271": 0.985, "Al152": 1.837, "Al175": 1.84}, "bond_angles_degrees": [95.7, 107.6, 111.0]}]}, "near_atoms_in_HSE06_angstrom": {"start": {"H271": [-0.47, 1.14, -0.31], "O261": [-0.09, -1.58, -0.05], "Al152": [-1.24, -0.98, -1.28], "Al175": [-0.65, -0.96, 1.57], "Al181": [1.36, 1.35, -1.22], "O233": [0.63, -0.4, -2.12], "O210": [2.25, -0.02, -0.22], "Al162": [-1.49, 2.05, 0.79], "O230": [-1.77, 0.47, 1.73], "O248": [0.71, -0.77, 2.6], "Al179": [1.71, -1.63, -1.14], "O255": [-2.11, 0.28, -2.27], "O217": [-2.83, -1.39, -0.33], "O270": [0.05, 2.8, 1.62], "O253": [0.15, 2.4, -2.26], "Al186": [3.21, -0.98, 0.95], "O250": [2.09, 2.74, -0.18], "O212": [-1.21, -2.43, 2.4], "O266": [-1.48, -2.63, -2.1], "Al153": [-1.51, 1.89, -2.8], "O269": [2.84, -2.52, 0.11], "O264": [1.19, -3.26, -1.91], "O231": [-1.51, 3.83, 0.08], "Al193": [-0.31, -3.9, -0.99], "O232": [-1.98, -3.96, -0.01], "Al194": [-3.24, -3.05, -1.17]}, "top, those over 0.1 Å from the start": {"H271": [0.0, 0.0, 0.0], "O261": [-0.23, -1.05, 0.13], "Al175": [-0.79, -0.82, 1.81], "Al181": [1.3, 1.42, -1.09], "O233": [0.62, -0.64, -2.16], "O210": [2.33, -0.06, -0.3], "Al162": [-1.39, 2.02, 0.67], "O230": [-1.85, 0.58, 1.81], "O248": [0.66, -0.74, 2.7], "Al179": [1.95, -1.66, -1.36], "Al193": [-0.27, -4.01, -1.06]}, "end, those over 0.1 Å from the start": {"H271": [0.63, -0.87, 0.2], "O261": [-0.19, -1.41, 0.17], "Al152": [-1.23, -0.77, -1.2], "Al175": [-0.84, -0.86, 1.8], "Al181": [1.29, 1.33, -1.15], "O233": [0.69, -0.55, -2.13], "O210": [2.15, -0.15, -0.21], "Al162": [-1.43, 1.95, 0.58], "O230": [-1.88, 0.54, 1.81], "Al179": [2.02, -1.69, -1.4], "O255": [-2.11, 0.27, -2.39], "O212": [-1.28, -2.42, 2.49], "O266": [-1.39, -2.56, -2.03], "O269": [2.92, -2.54, 0.03]}}, "run_times": ["r²SCAN relaxation in our DFT code (270 atoms): 60 s on 16 vCPUs (AMD EPYC).", "r²SCAN single point with a search for lower states in our DFT code, 4 runs (270 atoms): 108 to 340 s each on 16 vCPUs (AMD EPYC, Intel Xeon).", "sketches of the reaction's routes from a model of springs: 3 s on 2 vCPUs (AMD EPYC).", "searches for saddles and their ends with a learned potential, and not DFT (270 atoms): 42 s on one shared H100.", "r²SCAN single point in our DFT code, 4 runs (270 atoms): 34 to 60 s each on 16 vCPUs (AMD EPYC, Intel Xeon).", "r²SCAN relaxation of a reaction's end in our DFT code, 8 runs (270 atoms): 58 to 203 s each on 16 vCPUs (AMD EPYC, Intel Xeon).", "r²SCAN elastic band in our DFT code (270 atoms): 795 s on 16 vCPUs (Intel Xeon).", "HSE06 relaxation in our DFT code (270 atoms): 278 s on 16 vCPUs (AMD EPYC).", "HSE06 single point with a search for lower states in our DFT code, 4 runs (270 atoms): 558 to 1,502 s each on 32 vCPUs (AMD EPYC, AMD EPYC 9755, Intel Xeon).", "HSE06 relaxation of a reaction's end in our DFT code, 2 runs (270 atoms): 257 to 264 s each on 16 vCPUs (AMD EPYC, AMD EPYC 9R45).", "HSE06 elastic band in our DFT code (270 atoms): 4,957 s on 32 vCPUs (AMD EPYC 9755).", "HISS single point with a search for lower states in our DFT code, 4 runs (270 atoms): 709 to 1,320 s each on 32 vCPUs (AMD EPYC, Intel Xeon).", "r²SCAN displacements of hydrogen in our DFT code, 3 runs (270 atoms): 144 to 502 s each on 16 vCPUs (AMD EPYC, Intel Xeon)."]}